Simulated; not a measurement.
{"formula": "WOCl3", "space_group": "P4_2/mnm", "property": "shifts of the vibrations at Γ with pressure", "method": {"name": "harmonic modes at Γ, from force constants by displacements in r²SCAN+U+rVV10, in cells with 2% less and more volume, with the shape and atoms relaxed, in the same magnetic order", "program": "The DFT code, with our own scripts for the modes and their slopes", "known_error": "We haven't tested a magnet's slopes against measurement, but in 14 insulators without moments, half of 62 measured slopes, all under 10 cm⁻¹ per GPa, were met within 0.4."}, "notes": ["A Grüneisen parameter is −d ln ν/d ln V, and a slope is that times the frequency over the bulk modulus, both at zero pressure and 0 K.", "A line whose frequency is imaginary or zero is given no shift.", "Under 50 cm⁻¹ neither a Grüneisen parameter nor a slope counts as a value, since a small error in the forces can change them much.", "In our tests, two codes' Grüneisen parameters differed by up to 0.15 for lines above 170 cm⁻¹, and mostly by up to 0.4 for those from 90 to 150, and none under 90 was compared. For a line near 90 cm⁻¹ that pressure softens fast, they were −5.9 and −4.4.", "Polar modes are taken at their transverse frequencies.", "A negative frequency is an imaginary one.", "The values leave out spin–orbit coupling.", "The remaining notes are on the crystal's structure and ground state.", "The magnetic orders were compared without spin–orbit coupling, which is strong on W, and can change which is lowest.", "r²SCAN+U+rVV10 can choose the wrong magnetic order, or give one to a crystal that really has none.", "A U can give moments to a compound with one d electron that really has none, as it does the metal SrVO₃, and VO₂, whose ions really pair."], "caution": "Some of these results are doubtful; see the notes after them.", "structure": {"cell": {"a": 10.888, "c": 3.736}, "sites": [["W", "4f", 0.1213, 0.1213, 0], ["O", "4g", 0.391, 0.609, 0], ["Cl", "4g", 0.1086, 0.8914, 0], ["Cl", "8i", 0.1122, 0.3306, 0]], "relaxed_in": "r²SCAN+U+rVV10 (U = 3 eV on W)", "starting_structure": "a calculated one from the Materials Project"}, "values": {"highest_mode_slope_cm-1_per_GPa": null, "highest_mode_gruneisen_parameter": null, "least_gruneisen_parameter_of_modes_from_50_cm-1": null, "modes": [{"frequency_cm-1": -77, "symmetry": "A2u", "allowed_in": "infrared", "gruneisen_parameter": null, "slope_cm-1_per_GPa": null, "kinetic_energy_and_motion": "Cl 57%, W 40%"}, {"frequency_cm-1": -67, "symmetry": "B1u", "allowed_in": "neither Raman nor infrared", "gruneisen_parameter": null, "slope_cm-1_per_GPa": null, "kinetic_energy_and_motion": "W 65%, Cl 33%"}, {"frequency_cm-1": -53, "symmetry": "Eg", "allowed_in": "Raman", "gruneisen_parameter": null, "slope_cm-1_per_GPa": null, "kinetic_energy_and_motion": "W 95%"}, {"frequency_cm-1": 28, "symmetry": "B1g", "allowed_in": "Raman", "gruneisen_parameter": null, "slope_cm-1_per_GPa": null, "kinetic_energy_and_motion": "Cl 48%, W 47%"}, {"frequency_cm-1": 40, "symmetry": "Eu", "allowed_in": "infrared", "gruneisen_parameter": null, "slope_cm-1_per_GPa": null, "kinetic_energy_and_motion": "W 66%, Cl 27%"}, {"frequency_cm-1": 42, "symmetry": "B1u", "allowed_in": "neither Raman nor infrared", "gruneisen_parameter": null, "slope_cm-1_per_GPa": null, "kinetic_energy_and_motion": "Cl 58%, W 34%"}, {"frequency_cm-1": 56, "symmetry": "A2g", "allowed_in": "neither Raman nor infrared", "gruneisen_parameter": null, "slope_cm-1_per_GPa": null, "kinetic_energy_and_motion": "W 56%, Cl 40%"}, {"frequency_cm-1": 82, "symmetry": "Eg", "allowed_in": "Raman", "gruneisen_parameter": null, "slope_cm-1_per_GPa": null, "kinetic_energy_and_motion": "Cl 91%"}, {"frequency_cm-1": 86, "symmetry": "A1g", "allowed_in": "Raman", "gruneisen_parameter": null, "slope_cm-1_per_GPa": null, "kinetic_energy_and_motion": "W 57%, Cl 37%"}, {"frequency_cm-1": 99, "symmetry": "B2g", "allowed_in": "Raman", "gruneisen_parameter": null, "slope_cm-1_per_GPa": null, "kinetic_energy_and_motion": "W 65%, Cl 27%"}, {"frequency_cm-1": 101, "symmetry": "Eu", "allowed_in": "infrared", "gruneisen_parameter": null, "slope_cm-1_per_GPa": null, "kinetic_energy_and_motion": "Cl 97%"}, {"frequency_cm-1": 107, "symmetry": "A2g", "allowed_in": "neither Raman nor infrared", "gruneisen_parameter": null, "slope_cm-1_per_GPa": null, "kinetic_energy_and_motion": "Cl 80%, W 15%"}, {"frequency_cm-1": 109, "symmetry": "A1u", "allowed_in": "neither Raman nor infrared", "gruneisen_parameter": null, "slope_cm-1_per_GPa": null, "kinetic_energy_and_motion": "Cl 100%"}, {"frequency_cm-1": 111, "symmetry": "Eg", "allowed_in": "Raman", "gruneisen_parameter": null, "slope_cm-1_per_GPa": null, "kinetic_energy_and_motion": "Cl 100%"}, {"frequency_cm-1": 118, "symmetry": "B1g", "allowed_in": "Raman", "gruneisen_parameter": null, "slope_cm-1_per_GPa": null, "kinetic_energy_and_motion": "Cl 70%, W 28%"}, {"frequency_cm-1": 119, "symmetry": "B2u", "allowed_in": "neither Raman nor infrared", "gruneisen_parameter": null, "slope_cm-1_per_GPa": null, "kinetic_energy_and_motion": "Cl 100%"}, {"frequency_cm-1": 142, "symmetry": "B1u", "allowed_in": "neither Raman nor infrared", "gruneisen_parameter": null, "slope_cm-1_per_GPa": null, "kinetic_energy_and_motion": "Cl 100%"}, {"frequency_cm-1": 145, "symmetry": "A2u", "allowed_in": "infrared", "gruneisen_parameter": null, "slope_cm-1_per_GPa": null, "kinetic_energy_and_motion": "Cl 100%"}, {"frequency_cm-1": 147, "symmetry": "B2g", "allowed_in": "Raman", "gruneisen_parameter": null, "slope_cm-1_per_GPa": null, "kinetic_energy_and_motion": "Cl 93%"}, {"frequency_cm-1": 147, "symmetry": "Eu", "allowed_in": "infrared", "gruneisen_parameter": null, "slope_cm-1_per_GPa": null, "kinetic_energy_and_motion": "Cl 92%"}, {"frequency_cm-1": 151, "symmetry": "Eg", "allowed_in": "Raman", "gruneisen_parameter": null, "slope_cm-1_per_GPa": null, "kinetic_energy_and_motion": "Cl 100%"}, {"frequency_cm-1": 152, "symmetry": "A1g", "allowed_in": "Raman", "gruneisen_parameter": null, "slope_cm-1_per_GPa": null, "kinetic_energy_and_motion": "Cl 82%, W 15%"}, {"frequency_cm-1": 201, "symmetry": "B1g", "allowed_in": "Raman", "gruneisen_parameter": null, "slope_cm-1_per_GPa": null, "kinetic_energy_and_motion": "Cl 65%, O 24%"}, {"frequency_cm-1": 205, "symmetry": "A2g", "allowed_in": "neither Raman nor infrared", "gruneisen_parameter": null, "slope_cm-1_per_GPa": null, "kinetic_energy_and_motion": "Cl 67%, O 20%"}, {"frequency_cm-1": 259, "symmetry": "Eu", "allowed_in": "infrared", "gruneisen_parameter": null, "slope_cm-1_per_GPa": null, "kinetic_energy_and_motion": "Cl 74%, W 20%"}, {"frequency_cm-1": 274, "symmetry": "Eu", "allowed_in": "infrared", "gruneisen_parameter": null, "slope_cm-1_per_GPa": null, "kinetic_energy_and_motion": "Cl 89%"}, {"frequency_cm-1": 280, "symmetry": "A1g", "allowed_in": "Raman", "gruneisen_parameter": null, "slope_cm-1_per_GPa": null, "kinetic_energy_and_motion": "Cl 85%"}, {"frequency_cm-1": 283, "symmetry": "B2g", "allowed_in": "Raman", "gruneisen_parameter": null, "slope_cm-1_per_GPa": null, "kinetic_energy_and_motion": "Cl 87%"}, {"frequency_cm-1": 317, "symmetry": "Eu", "allowed_in": "infrared", "gruneisen_parameter": null, "slope_cm-1_per_GPa": null, "kinetic_energy_and_motion": "O 90%"}, {"frequency_cm-1": 318, "symmetry": "B1g", "allowed_in": "Raman", "gruneisen_parameter": null, "slope_cm-1_per_GPa": null, "kinetic_energy_and_motion": "O 64%, Cl 33%"}, {"frequency_cm-1": 321, "symmetry": "A2g", "allowed_in": "neither Raman nor infrared", "gruneisen_parameter": null, "slope_cm-1_per_GPa": null, "kinetic_energy_and_motion": "O 70%, Cl 28%"}, {"frequency_cm-1": 332, "symmetry": "Eu", "allowed_in": "infrared", "gruneisen_parameter": null, "slope_cm-1_per_GPa": null, "kinetic_energy_and_motion": "O 83%"}, {"frequency_cm-1": 346, "symmetry": "A1g", "allowed_in": "Raman", "gruneisen_parameter": null, "slope_cm-1_per_GPa": null, "kinetic_energy_and_motion": "O 86%"}, {"frequency_cm-1": 348, "symmetry": "B2g", "allowed_in": "Raman", "gruneisen_parameter": null, "slope_cm-1_per_GPa": null, "kinetic_energy_and_motion": "O 87%"}, {"frequency_cm-1": 368, "symmetry": "B1g", "allowed_in": "Raman", "gruneisen_parameter": null, "slope_cm-1_per_GPa": null, "kinetic_energy_and_motion": "Cl 84%"}, {"frequency_cm-1": 382, "symmetry": "Eu", "allowed_in": "infrared", "gruneisen_parameter": null, "slope_cm-1_per_GPa": null, "kinetic_energy_and_motion": "Cl 83%, W 15%"}, {"frequency_cm-1": 387, "symmetry": "Eu", "allowed_in": "infrared", "gruneisen_parameter": null, "slope_cm-1_per_GPa": null, "kinetic_energy_and_motion": "Cl 87%"}, {"frequency_cm-1": 390, "symmetry": "A2g", "allowed_in": "neither Raman nor infrared", "gruneisen_parameter": null, "slope_cm-1_per_GPa": null, "kinetic_energy_and_motion": "Cl 85%"}, {"frequency_cm-1": 394, "symmetry": "A1g", "allowed_in": "Raman", "gruneisen_parameter": null, "slope_cm-1_per_GPa": null, "kinetic_energy_and_motion": "Cl 88%"}, {"frequency_cm-1": 397, "symmetry": "B2g", "allowed_in": "Raman", "gruneisen_parameter": null, "slope_cm-1_per_GPa": null, "kinetic_energy_and_motion": "Cl 85%"}, {"frequency_cm-1": 466, "symmetry": "Eg", "allowed_in": "Raman", "gruneisen_parameter": null, "slope_cm-1_per_GPa": null, "kinetic_energy_and_motion": "O 95%; stretches W–O"}, {"frequency_cm-1": 470, "symmetry": "A2u", "allowed_in": "infrared", "gruneisen_parameter": null, "slope_cm-1_per_GPa": null, "kinetic_energy_and_motion": "O 91%; stretches W–O"}, {"frequency_cm-1": 470, "symmetry": "B1u", "allowed_in": "neither Raman nor infrared", "gruneisen_parameter": null, "slope_cm-1_per_GPa": null, "kinetic_energy_and_motion": "O 91%; stretches W–O"}], "bulk_modulus_GPa": 16, "percent_change_of_axes_for_1_percent_of_volume": {"a": 0.49, "c": 0.02}}, "ground_state": {"method": "r²SCAN+U+rVV10", "program": "dft", "energy_above_hull_meV_per_atom": 0, "magnetic_order": "antiferromagnetic", "kind_of_order_is_decided_in_this_method": false}, "notes_on_the_results": {"notes": ["An imaginary frequency means that in r²SCAN+U+rVV10 the crystal would distort along that vibration. Moving the atoms along the vibration at 77i cm⁻¹ would lower the space group to P4_2nm.", "No shift counts as a value, since the structure is unstable as calculated.", "Its harmonic spectrum, by frozen waves, has a mode of 77i cm⁻¹ at Γ, so the crystal may distort at 0 K, and all of this is for the undistorted structure.", "The remaining notes are on the crystal's structure and ground state.", "The magnetic order is undecided, since the lowest states are too close to rank with confidence.", "The gap depends on the order: in r²SCAN+U+rVV10 and on the same k-points, another state, with a net moment of 1.0 μB per formula unit, has a gap that is 0.38 eV narrower.", "A U works against bonds between atoms of Mo or W, and favours moments in their place. In this crystal, atoms of Mo or W have moments, and their polyhedra share edges or faces. Not all such neighbours really bond. But if these do, their moments, their couplings and the gap may be false, and a form with shorter bonds may be more stable. An oxide may also seem much more stable than it is: of 36 with such moments, the U lowered the energy above the hull in 28, and by over 100 meV per atom in 11.", "The gap in r²SCAN+U+rVV10 may be too narrow, but a U on Mo or W can also open a gap in a crystal that is really a metal."]}, "run_times": {"this_property": ["r²SCAN+U+rVV10 relaxation in a fixed cell, 5 runs (20 atoms, 80 k-points, spin-polarised): from 20 s (2 steps) to 45 s (5 steps) on 16 vCPUs (AMD EPYC), summing to 2.5 min.", "r²SCAN+U+rVV10 finite-difference Γ-point phonons with their ground state, 3 runs (20 atoms, 81 k-points, spin-polarised): 6.8 to 13 min each on 16 vCPUs, summing to 32 min.", "Together these used 9.1 vCPU-hours."]}}